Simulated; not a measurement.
{"series": "Knocking W, kicked with all its shared ligands, off bare W(110), along the normal, after a modification (4 in the cell, or 4.7 per nm²)", "what_changes": "the modifier, and with it the site", "about": "These values are gathered from the members' own records, and the series may have further members that aren't given here. A pair of members is compared in the methods that have both. The methods disagree on it if two put it in opposite orders, each by more than any stated margin, and it's otherwise too close to tell if one is within that margin. Signs are counted likewise. A percentage is null where the mean size is within the margin. Agreement between methods doesn't show that they're right.", "quantities": [{"quantity": "the least kick that takes it off, in eV", "methods_and_checks": ["Molecular dynamics in r²SCAN in VASP, on few k-points, with each threshold found to within 3%. Where surfaces are compared, each has one site, chosen for its few bonds to the host, and beside a foreign atom if any is. It needn't be the easiest site. A group's atoms all get the same velocity, and the threshold for a recoil of just one of them could be quite different. A sample was searched again in other functionals. Three thresholds in r²SCAN were checked against electron-beam damage. A threshold's largest part is the energy to free an atom, which was checked by 24 elements' cohesive energies, without zero-point or spin–orbit terms. In r²SCAN those are a mean of 0.36 eV (6%) off, and the differences between elements 0.51 eV (25%), of which 94% have the right sign. The three thresholds meet the marks that were set beforehand, but those differences miss theirs, of 20%, so a comparison between elemental solids is rough."], "members": [{"member": "added Cl: WCl₂ from atom 50, with 14 bonds to W", "note": "Its own record lists doubts.", "r²SCAN": 11.7}, {"member": "added F: WF₂ from atom 52, with 13 bonds to W", "r²SCAN": 11.0}, {"member": "added O: WO₂ from atom 54, with 14 bonds to W", "note": "W leaves.", "r²SCAN": 13.7}]}, {"quantity": "the frozen removal energy, in eV", "methods_and_checks": ["In VASP, on few k-points. The energy to take the kicked atoms far away with every atom frozen, theirs and the slab's, as single points on the r²SCAN structure. The slab and the free atoms are each neutral, and each the lowest that a few starting spins led to. The other methods start from r²SCAN's electronic states, and only rVV10 has long-range dispersion. Nothing relaxes, so it's more than a desorption energy. It can't be measured."], "members": [{"member": "added Cl: WCl₂ from atom 50, with 14 bonds to W", "note": "Its own record lists doubts.", "r²SCAN": 12.25, "r²SCAN+rVV10": 12.98, "PBEsol": 13.46, "RPBE": 10.54}, {"member": "added F: WF₂ from atom 52, with 13 bonds to W", "r²SCAN": 13.01, "r²SCAN+rVV10": 13.54, "PBEsol": 13.88, "RPBE": 11.19}, {"member": "added O: WO₂ from atom 54, with 14 bonds to W", "r²SCAN": 16.62, "r²SCAN+rVV10": 17.18, "PBEsol": 16.93, "RPBE": 14.01}], "agreement": {"margin": 0.1, "all methods": {"on_each_member's_sign": {"agree": 3, "disagree": 0}, "on_each_pair's_order": {"agree": 3, "disagree": 0}}, "r²SCAN+rVV10 against r²SCAN": {"on_each_member's_sign": {"agree": 3, "disagree": 0}, "on_each_pair's_order": {"agree": 3, "disagree": 0}, "mean_difference": 0.607, "mean_absolute_difference_as_percent_of_the_mean_size": 4.3, "mean_absolute_difference_in_changes_between_members_as_percent_of_their_mean_size": 4.6}, "PBEsol against r²SCAN": {"on_each_member's_sign": {"agree": 3, "disagree": 0}, "on_each_pair's_order": {"agree": 3, "disagree": 0}, "mean_difference": 0.797, "mean_absolute_difference_as_percent_of_the_mean_size": 5.7, "mean_absolute_difference_in_changes_between_members_as_percent_of_their_mean_size": 20.6}, "RPBE against r²SCAN": {"on_each_member's_sign": {"agree": 3, "disagree": 0}, "on_each_pair's_order": {"agree": 3, "disagree": 0}, "mean_difference": -2.05, "mean_absolute_difference_as_percent_of_the_mean_size": 14.7, "mean_absolute_difference_in_changes_between_members_as_percent_of_their_mean_size": 20.6}}}]}